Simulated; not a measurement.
{"formula": "CaPt2GaAl", "space_group": "I-4m2", "property": "Bader charges", "method": {"name": "r²SCAN, with Bader's analysis of the density", "program": "our DFT code", "known_error": "In our tests on over 100 crystals, our DFT code's and VASP's mean charges of an element differed by 0.01 e in the median, and by about 0.3 e at most, in perchlorates, where our DFT code's match a calculation with all the electrons."}, "notes": ["A Bader charge is not an oxidation state: in a salt it's usually smaller, and in an alloy it also counts how the atoms share the space.", "Our own script averages the atoms' charges, and gives any maximum of the density on a bond between two like atoms of a non-metal or metalloid to those atoms.", "Electrons between the atoms, as in an electride, count as an atom's unless the density has a maximum there.", "The values leave out spin–orbit coupling."], "values": {"mean_charges_e": {"Ca": 1.46, "Pt": -1.98, "Ga": 0.55, "Al": 1.96}, "mean_basin_volumes_Å3": {"Ca": 13.5, "Pt": 29.8, "Ga": 14.2, "Al": 6.9}}, "structure": {"cell": {"a": 4.092, "c": 11.245}, "sites": [["Ca", "2a", 0, 0, 0], ["Pt", "4e", 0, 0, 0.3803], ["Ga", "2c", 0, 0.5, 0.25], ["Al", "2d", 0, 0.5, 0.75]], "relaxed_in": "r²SCAN", "starting_structure": "a calculated one from the Alexandria database"}, "ground_state": {"method": "r²SCAN", "program": "our DFT code", "energy_above_hull_meV_per_atom": 35, "magnetic_order": "none"}, "run_times": {"this_property": ["Our DFT code, r²SCAN single point with Bader charges (5 atoms, 864 k-points): 15 s on 4 vCPUs (AMD EPYC)."]}}